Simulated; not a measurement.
{"formula": "Ba2CaAg3Sb4", "space_group": "P-4m2", "property": "plasma frequency and Fermi velocity", "method": {"name": "r²SCAN+rVV10", "program": "The DFT code and BoltzTraP2 26.3.1", "known_error": "In our tests on 28 metals, its plasma frequencies missed the measured ones by 13% in the median and were mostly too high, most of all in the magnets Fe and FeSn, at 1.7 and 2.6 times the measured."}, "notes": ["BoltzTraP2 interpolated the bands from 8694 irreducible k-points. The sums over the Fermi surface are at 300 K, without spin–orbit coupling. The plasma frequency is Drude's, unscreened. All electrons are taken to have one mean free path λ, which isn't calculated. Correlations that make electrons heavier are left out."], "caution": "Some of these results are doubtful; see the notes after them.", "values": {"plasma_frequency_eV": 3.98, "rms_fermi_velocity_1e5_m_per_s": 12.2, "resistivity_times_mean_free_path_1e-16_ohm_m2": 39.8, "lowest_plasma_frequency_eV": 0.19, "highest_plasma_frequency_eV": 4.87, "resistivity_times_mean_free_path_along_best_axis_1e-16_ohm_m2": 26.6, "resistivity_times_mean_free_path_along_worst_axis_1e-16_ohm_m2": null}, "structure": {"cell": {"a": 4.884, "c": 12.038}, "sites": [["Ba", "2g", 0, 0.5, 0.2672], ["Ca", "1a", 0, 0, 0], ["Ag", "1b", 0.5, 0.5, 0], ["Ag", "2g", 0, 0.5, 0.6239], ["Sb", "1c", 0.5, 0.5, 0.5], ["Sb", "1d", 0, 0, 0.5], ["Sb", "2g", 0, 0.5, 0.8524]], "relaxed_in": "r²SCAN+rVV10", "starting_structure": "a calculated one from the Alexandria database"}, "ground_state": {"method": "r²SCAN+rVV10", "program": "dft", "energy_above_hull_meV_per_atom": 47, "magnetic_order": "none"}, "notes_on_the_results": {"notes": ["The plasma frequency is 4.87 eV in the ab plane and 0.19 along c, with a root mean square of 3.98. On their own k-mesh, these sums have 0.12 states per eV and atom at the Fermi level.", "The resistivity times λ is 26.6 × 10⁻¹⁶ Ω m² in the ab plane and 11000 along c, with a harmonic mean of 39.8. A product of over 999 isn't given as a value, since it is only rough, and the k-mesh's noise can make it far too low.", "A plasma frequency under 0.2 eV may be mostly the k-mesh's noise."]}, "run_times": {"this_property": ["r²SCAN+rVV10 single point with band energies, 20 runs (10 atoms, 192 k-points): from 12 s (bands at 40 k-points) to 84 s (bands at 1,449 k-points) on 16 vCPUs (AMD EPYC), summing to 18 min.", "BoltzTraP2, band interpolation and Boltzmann transport, 5 runs (10 atoms, 3 bands): from 4 s (84 irreducible k-points) to 10 s (1,245 irreducible k-points) on 4 vCPUs (AMD EPYC), summing to 28 s.", "BoltzTraP2, band interpolation and Boltzmann transport, 2 runs (10 atoms, 3 bands): 55 s (3,200 irreducible k-points) and 4.8 min (8,694 irreducible k-points) on 32 vCPUs (Intel Xeon).", "Together these used 7.8 vCPU-hours."]}}